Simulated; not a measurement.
{"formula": "K8CaTe6", "space_group": "I-42m", "property": "relaxed structure and formation energy", "method": {"name": "r²SCAN+rVV10", "program": "dft"}, "notes": ["A learned potential took the relaxation's first steps, and DFT finished it. No distortion of lower symmetry was looked for, except any that an order of spins or orbitals brings, so the crystal may be unstable against one.", "The values with spin–orbit coupling rest on a further run, with no atom moved. All the others leave it out.", "The hull is built from a list of measured and predicted phases of these elements, in the same method. Most of those were relaxed by a learned potential and then loosely by DFT, which in a few left the potential's cell as it was.", "A label such as Te1 counts that element's sites, in the structure's order.", "The formation energy is relative to bcc K, fcc Ca and trigonal Te.", "Our list of phases has no other structure of this formula, so none was compared.", "The relaxed crystal is itself among the listed phases, one from the Materials Project."], "values": {"formation_energy_eV_per_atom": -1.254, "energy_above_hull_meV_per_atom": 11, "cohesive_energy_eV_per_atom": 2.9, "band_gap_eV": 0.0, "states_at_fermi_level_per_eV_per_atom": null, "unenhanced_sommerfeld_coefficient_mJ_per_K2_per_mol_of_atoms": null, "density_g_per_cm3": 3.4, "volume_Å3_per_atom": 36.42, "magnetic_order": "none", "formation_energy_with_spin_orbit_eV_per_atom": -1.249, "band_gap_with_spin_orbit_eV": 0.0, "states_at_fermi_level_with_spin_orbit_per_eV_per_atom": null, "dimensions_of_bonding": 3, "is_polar": false, "nearest_neighbours_Å": {"Te–Te": 3.05, "Ca–Te": 3.13, "K–K": 3.5}, "neighbours": {"K": "5 K at 3.50 to 4.02 Å, 6 Te at 3.54 to 3.67 Å and 1 Ca at 4.18 Å", "Ca": "4 Te at 3.13 Å and 8 K at 4.18 Å [CaTe₄ tetrahedron, angles 101 to 127°]", "Te1": "2 Te at 3.05 Å (180° apart) and 8 K (4 at 3.55 and 4 at 3.63 Å)", "Te2": "1 Ca at 3.13 Å and 8 K at 3.54 to 3.67 Å"}, "lowest_mixture_of_other_formulas": [{"formula": "K5Te3", "space_group": "I4/m", "share_of_atoms": 0.8, "formation_energy_eV_per_atom": -1.177, "structure_is_from": "the Materials Project"}, {"formula": "CaTe", "space_group": "Fm-3m", "share_of_atoms": 0.133, "formation_energy_eV_per_atom": -1.927, "structure_is_from": "the Materials Project"}, {"formula": "K2Te2", "space_group": "Pbam", "share_of_atoms": 0.067, "formation_energy_eV_per_atom": -1.014, "structure_is_by_analogy": true}], "energy_above_that_mixture_meV_per_atom": 11}, "structure": {"cell": {"a": 13.376, "c": 6.107}, "sites": [["K", "16j", 0.0892, 0.2743, 0.265], ["Ca", "2a", 0, 0, 0], ["Te", "4c", 0, 0.5, 0], ["Te", "8i", 0.148, 0.148, 0.7726]], "relaxed_in": "r²SCAN+rVV10", "before_relaxation": {"source": "a calculated one from the Materials Project", "space_group": "I-42m", "cell": {"a": 13.564, "c": 6.315}, "sites": [["K", "16j", 0.0874, 0.2783, 0.2526], ["Ca", "2a", 0, 0, 0], ["Te", "4c", 0, 0.5, 0], ["Te", "8i", 0.1464, 0.1464, 0.7647]]}}, "notes_on_the_results": {"notes": ["No moments survive from a start with parallel spins.", "With spin–orbit coupling it has no gap, as the last band that the electrons could fill and the next overlap by at least 0.13 eV. Without it there is none, as they overlap by at least 0.09 eV. The two overlaps come from different k-points, so a change in them needn't all be the coupling's.", "No value is given for the states at the Fermi level or the Sommerfeld coefficient, since the k-mesh may be too coarse for them."], "on_the_method": {"known_error": "On compounds with a large volume per atom in our tests, it missed measured formation enthalpies by 0.06 eV per atom and volumes by 1.7% on average. Its competing phases and elements may have used any of our builds. Put on one zero, their energies agreed within 0.13 meV per atom in nine of ten, but about one magnetic run in fifty ended in another state."}}, "run_times": {"relaxation_and_ground_state": ["The learned potential PET-MAD, first guess at the structure, which DFT may not use (15 atoms): 12 s on 4 vCPUs (AMD EPYC).", "r²SCAN+rVV10 single point, 3 runs (15 atoms, 24 k-points): from 16 s (light settings) to 45 s (spin-polarised) on 4 vCPUs (Intel Xeon), summing to 89 s.", "r²SCAN+rVV10 relaxation, 2 runs (15 atoms, 81 k-points): 20 s (2 steps) and 27 s (6 steps) on 16 vCPUs (Intel Xeon).", "r²SCAN+rVV10 single point with band energies (15 atoms, 45 k-points, bands at 33 k-points): 16 s on 16 vCPUs (Intel Xeon).", "r²SCAN+rVV10 single point with density of states (15 atoms, 45 k-points, 360-point k-mesh for the density of states): 16 s on 16 vCPUs (Intel Xeon).", "r²SCAN+rVV10+SOC single point with density of states (15 atoms, 45 k-points, 360-point k-mesh for the density of states): 61 s on 16 vCPUs (Intel Xeon).", "r²SCAN+rVV10+SOC single point with band energies (15 atoms, 45 k-points, bands at 8 k-points): 36 s on 16 vCPUs (Intel Xeon).", "Together these used 54 vCPU-minutes."]}}